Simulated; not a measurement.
{"formula": "LaMg2P2", "space_group": "P-3m1", "property": "electric field gradients and quadrupole couplings", "method": {"name": "r²SCAN", "program": "dft", "known_error": "In our tests on 74 crystals, 83 quadrupole couplings of various elements lay typically 10% from the measured ones, and within 25% four times in five, though small ones can be far off."}, "notes": ["The gradients are for atoms at rest. Vzz is the tensor's principal value of largest size. A coupling is the size of eQVzz/h, for the isotope's tabulated quadrupole moment Q (Stone, IAEA, INDC(NDS)-0833, 2021)."], "caution": "Some of these results are doubtful; see the notes after them.", "structure": {"cell": {"a": 4.255, "c": 7.122}, "sites": [["La", "1a", 0, 0, 0], ["Mg", "2d", "1/3", "2/3", 0.3671], ["P", "2d", "1/3", "2/3", 0.7375]], "relaxed_in": "r²SCAN", "starting_structure": "a calculated one from the Open Quantum Materials Database"}, "values": {"sites": {"La": {"Vzz_1e21_V_per_m2": -0.78, "asymmetry": 0.0, "Vzz_axis": "along c", "isotope": "139La", "quadrupole_coupling_size_MHz": 3.89, "highest_NQR_line_MHz": 0.834}, "Mg": {"Vzz_1e21_V_per_m2": 0.05, "asymmetry": 0.0, "isotope": "25Mg", "quadrupole_coupling_size_MHz": 0.221, "highest_NQR_line_MHz": 0.066}, "P": {"Vzz_1e21_V_per_m2": -0.17, "asymmetry": 0.0}}}, "ground_state": {"method": "r²SCAN", "program": "dft", "energy_above_hull_meV_per_atom": 0, "magnetic_order": "none"}, "notes_on_the_results": {"notes": ["At Mg and P, a coarser mesh of k-points may change the gradient by up to a quarter, or by 0.04 × 10²¹ V/m² where it is small."]}, "run_times": {"this_property": ["r²SCAN single point with electric field gradients (5 atoms, 4,356 k-points): 9 s on 16 vCPUs (AMD EPYC).", "r²SCAN single point with electric field gradients (5 atoms, 2,025 k-points): 12 s on 4 vCPUs (AMD EPYC).", "Together these used 3.2 vCPU-minutes."]}}